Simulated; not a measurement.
{"formula": "BaMg12", "space_group": "I4/mmm", "property": "optical response and colour of a metal", "method": {"name": "r²SCAN", "program": "dft", "known_error": "In our tests on 21 metals, its reflectance near 633 nm missed the measured one by 4 percentage points in the median, but by 19 to 28 in copper, TiN and AuAl₂, and in an earlier test by 38 in VN."}, "notes": ["The spectrum is that of independent particles, without local fields or spin–orbit coupling. The free electrons' damping isn't calculated, but taken as 0.1 eV. The transitions between bands are smeared by 0.1 eV, and their lifetimes, which would smooth peaks and dips, are left out.", "A reflectance is a flat surface's at normal incidence, and the colour is that of its mirror reflection in daylight. They and ε are means over polarisations. The film is free-standing and has that mean ε, and the sunlight is AM1.5G. The sphere is far smaller than the wavelength, and a value for a range is a mean over photon energy.", "The lowest plasmon is taken as the first energy at which ε₁ rises through zero with an ε₂ under 2, or under 5 if that zero is sharp. The strongest peak of energy loss can lie far higher. Over 8 eV ε₁ often grazes zero, so the plasmon can be many eV wide, and another zero could have counted. Its energy hasn't been tested against measurement."], "values": {"unscreened_plasma_energy_of_free_electrons_eV": 4.07, "least_unscreened_plasma_energy_over_polarisations_eV": 3.49, "polarisation_of_plasmon_and_onset": "along c", "lowest_plasmon_eV": 10.11, "interband_onset_eV": null, "reflectance_percent": {"450 nm": 83, "550 nm": 82, "633 nm": 82, "650 nm": 82}, "permittivity_at_633_nm": {"ε1": -25, "ε2": 15}, "interband_ε2": {"0.5 eV": 126, "0.75 eV": 72, "1 eV": 54, "1.25 eV": 57, "1.5 eV": 35, "2 eV": 14, "3 eV": 4.1, "5 eV": 0.86}, "plasmonic_quality_−ε1/ε2_at_633_nm": 1.6, "colour_CIELAB": {"L*": 93, "a*": 0, "b*": 0, "C*": 0}, "sunlight_absorbed_by_an_opaque_piece_percent": 19, "daylight_through_a_10_nm_film_percent": 24, "width_of_hyperbolic_range_eV": 0.0, "absorption_of_a_small_sphere_in_water_um2_per_um3": {"400 to 700 nm": 9.8, "700 to 1350 nm": 2.2}, "mean_interband_ε2_from_800_to_2500_nm": 63}, "structure": {"cell": {"a": 10.571, "c": 5.941}, "sites": [["Ba", "2a", 0, 0, 0], ["Mg", "8f", 0.25, 0.25, 0.25], ["Mg", "8i", 0.3567, 0, 0], ["Mg", "8j", 0.2773, 0.5, 0]], "relaxed_in": "r²SCAN", "starting_structure": "a calculated one from the Open Quantum Materials Database"}, "ground_state": {"method": "r²SCAN", "program": "dft", "energy_above_hull_meV_per_atom": 10, "magnetic_order": "none"}, "notes_on_the_results": {"notes": ["The free electrons' plasma energy is 4.07 eV (3.5 across c and 5.0 along c). The plasmon is given for light polarised along c, where the crystal conducts best. With the transitions between bands, the lowest plasmon lies at 10.11 eV, where that polarisation's ε₁ rises through zero and ε₂, with the free electrons' part, is 0.10.", "For light polarised along c, the ε₂ of the transitions between bands is already over 1 at 0.3 eV, the lowest energy that is looked at, so no onset is given. But it falls under 1 higher up. Counting only energies below 5 eV, it stays there longest from 4.76 eV, and that stretch lasts up to 19 eV, as far as is looked. A clear window, in which it stays under 1 just above the plasmon, is looked for only where the plasmon lies under 5 eV.", "At 633 nm, depending on the polarisation, it reflects 81% across c and 84% along c, a contrast of 2 points by the unrounded values.", "The absorption of a small sphere of it in water has no strong, clear peak between 0.5 and 5 eV, but rises to 611 μm² per μm³ by 5 eV. The sphere's plasmon needs ε₁ near −3.5 and a small ε₂."]}, "run_times": {"this_property": ["r²SCAN single point with independent-particle optics (13 atoms, 160 k-points, 80-point k-mesh for the optics, 164 bands, k·p interpolation between the k-points): 75 s on 4 vCPUs (AMD EPYC)."]}}